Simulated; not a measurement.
{"formula": "CaHfSiO5", "space_group": "C2/c", "property": "point defect", "of": {"defect": "Hf vacancy"}, "method": {"name": "r²SCAN supercell at one k-point, searched from several starting structures in PBEsol, corrected for its size, and set against HSE06's band edges", "program": "VASP 6.6.1, with our DFT code for the band edges and the permittivity, and pydefect 0.10.1 for the correction"}, "notes": ["The band edges are HSE06's, by our DFT code, 6.7 eV apart. Aligned by the mean electrostatic potential, HSE06's valence-band top lies 0.78 eV below r²SCAN's, and its conduction-band bottom 0.29 eV above r²SCAN's, whose gap is 5.64 eV with the supercell's settings. These values leave out spin–orbit coupling, which narrows the ground state's gap by 0.03 eV. Unless it is said below, a deep level stays put while those edges move, so its depth changes by that edge's shift.", "Only the nearest neighbours are listed, so longer bonds may be left out.", "The remaining notes are on the crystal's structure and ground state.", "The gap in r²SCAN is typically 20 to 30% too narrow, by our tests."], "caution": "Some of these results are doubtful; see the notes after them.", "structure": {"cell": {"a": 6.738, "b": 8.904, "c": 7.367, "beta": 113.47}, "sites": [["Ca", "4e", 0, 0.3342, 0.25], ["Hf", "4a", 0, 0, 0], ["Si", "4e", 0, 0.6795, 0.25], ["O", "4e", 0, 0.0867, 0.25], ["O", "8f", 0.1064, 0.2141, 0.6302], ["O", "8f", 0.1753, 0.4345, 0.907]], "relaxed_in": "r²SCAN", "starting_structure": "a calculated one from the Alexandria database"}, "values": {"stable_charges": null, "transition_levels": null, "formation_energy_with_fermi_level_at_valence_band_top_eV": null, "formation_energy_with_fermi_level_in_mid_gap_eV": null}, "ground_state": {"method": "r²SCAN", "program": "our DFT code", "energy_above_hull_meV_per_atom": 7, "magnetic_order": "none"}, "notes_on_the_results": {"notes": ["Charges from +4 to −4 were calculated, in a supercell of 80 atoms whose images lie 10.3 Å apart. There, at one mean-value k-point, away from Γ, VASP relaxed 74 defect structures with PBEsol, and then, with r²SCAN, the best at each charge that the defect held. A relaxation stops, often at its first step in the second functional, once it is predicted to gain under 4 meV more in the first or 8 meV in the second, and that gain is counted. One that runs out of steps may have up to 50 meV left. The size correction (after Kumagai and Oba) uses a static permittivity taken as 10 to 185 by axis. In our DFT code's perturbation theory with r²SCAN a polar vibration is too near zero in frequency to fix the permittivity, and that vibration is taken as real and very soft.", "The defect's levels aren't settled, since at a charge of +2 and −3 a run didn't finish or didn't settle.", "The study goes on without counting those runs of the defect, so none of the numbers below is settled. That leaves no calculated state at a charge of −3, though one there may be stable. It may lie far lower, so any formation energy below may be far too high, and any charge beyond those that were calculated is a guess. As the Fermi level rises through the gap, the defect's charge goes from +4 to +3, then +1, then −1, then −2, then −4. (+4/+3) lies 0.87 eV above the valence-band top and 5.84 eV below the conduction-band bottom. (+3/+1) lies 1.48 eV above the valence-band top and 5.23 eV below the conduction-band bottom. It takes more than one electron at once (negative U), and there the charge +2 lies 0.24 eV higher. (+1/−1) lies 2.19 eV above the valence-band top and 4.52 eV below the conduction-band bottom. It takes more than one electron at once (negative U), and there the charge 0 lies 0.11 eV higher. (−1/−2) lies 2.24 eV above the valence-band top and 4.47 eV below the conduction-band bottom. (−2/−4) isn't settled: at a charge of −3, a state that holds its hole may be missing. Whatever that state's energy, the charges −2 and −4 cross 2.41 eV above the valence-band top and 4.30 eV below the conduction-band bottom. The charge of −2 may not be stable at all, since the state at a charge of −3 may lie lower.", "At a charge of −4, its 6 nearest O (at first 2.00 to 2.13 Å away) move by up to 0.5 Å outwards. At a charge of −2, its 6 nearest O (at first 2.00 to 2.13 Å away) move by up to 0.4 Å outwards and 0.3 Å inwards, and two O have formed a bond of 1.47 Å. At a charge of −1, with one unpaired electron and 87% of the atoms' spin on one O, its 6 nearest O (at first 2.00 to 2.13 Å away) move by up to 0.4 Å outwards and 0.3 Å inwards, and two O have formed a bond of 1.47 Å. At a charge of +1, with one unpaired electron and 77% of the atoms' spin on two O, one O atom nearby moves 2.1 Å, into the empty site, and then has 2 O at 1.34 to 1.40 Å, while one other O atom moves 1.7 Å. At a charge of +3, with one unpaired electron and 84% of the atoms' spin on two O, one O atom nearby moves 2.2 Å, into the empty site, and then has 2 O at 1.33 to 1.41 Å, while one other O atom moves 1.4 Å towards the site, and 5 atoms have between them formed 3 O–O bonds of 1.33 to 1.49 Å.", "Formation energy, not settled: 3.11 eV with the Fermi level in mid-gap (1.26 eV at the valence-band top and −10.31 eV at the conduction-band bottom), under the conditions of growth that favour the defect most, with a chemical potential, counted from the element at 0 K, of −9.21 eV for Hf, in equilibrium with O₂ gas at 1000 K and 1 bar and solid HfO₂ from the Materials Project. Under the conditions that favour it least, it costs 7.12 eV more. Where the energy is below zero, the defect would form until it had moved the Fermi level. These energies put the crystal 7 meV per atom above its competing phases of other formulas, which is within the functional's error, so it is taken as level with them, which narrows the chemical potentials' range or fixes them.", "At a charge of +1 the defect can capture an electron from the conduction-band bottom, which frees 4.41 eV. Its luminescence isn't settled, since its levels aren't, so these numbers are only for information. The atoms then rearrange, by 19.2 amu^½ Å in mass-weighted distance, and give 2.33 eV to phonons, so the emission peaks at 2.08 eV. Of that relaxation, 0.55 eV is the correction for the cell's size, mostly for the ions' polarisation beyond it. The motion and its forces are only those within the cell. An atom moves by 1.5 Å or more, so that distance is too long if a like site lies nearer. By the forces that set off that motion, the phonons' mean energy is 59 meV, and so the Huang–Rhys factor is 39. That makes the band 0.87 eV wide at half its height in the cold, and 0.97 eV at 300 K. The two states' parabolas cross 0.47 eV up, which is the classical barrier to capture without light. Any error in HSE06's gap passes into these energies. This capture is at the level (+1/0), 2.30 eV above the valence-band top and 4.41 eV below the conduction-band bottom. That isn't among the levels above, since the state at a charge of 0 misses being stable by 0.11 eV where it comes nearest. In that state, its 6 nearest O (at first 2.00 to 2.13 Å away) move by up to 0.2 Å outwards and 0.3 Å inwards, and 4 atoms have between them formed 2 O–O bonds of 1.48 Å.", "At a charge of +2, 0, −1 and −2 at least one starting structure didn't settle, or rearranged the whole cell, and is left out. At a charge of −2 or above, the vacancy's holes can bond the anions around it in many ways. So further starting structures brought those anions together, or moved one towards the empty site. The most promising new structures, if any, were also relaxed in r²SCAN, and count where it finds them clearly lower. A still lower one isn't ruled out. Not every starting structure settled in the search for a distortion that traps a hole at a charge of −4, so a lower state at a charge of −3 may have been missed.", "These further numbers aren't settled. At a charge of −3 the search for a trapped hole found one that is bound by 3.59 eV, but without the hole that structure relaxes in PBEsol to 1.54 eV below the counted one at −4. The distortion that traps the hole costs 0.04 eV, so that its light would peak at 3.08 eV. With a calculated band mass of 1.6 free-electron masses, a hydrogen-like model would bind the hole at a charge of −3 by roughly 0.39 eV, though it doesn't hold for so tight an orbit."], "on_the_method": {"known_error": "This sort of defect wasn't checked systematically, but donors' levels deeper than 0.1 eV were 0.4 eV from measured ones on average, and anion vacancies' 0.6 eV; formation energies were 0.5 eV off for Schottky and Frenkel pairs, nearly all in halides, and a like calculation of neutral oxygen vacancies was 0.8 eV off."}}, "run_times": {"this_property": ["Our DFT code, r²SCAN single point (16 atoms, 48 k-points): 9 s on 4 vCPUs (AMD EPYC).", "Our DFT code, HSE06 single point with band energies (16 atoms, 30 k-points, bands at 4 k-points): 71 s on 16 vCPUs (AMD EPYC).", "Our DFT code, r²SCAN single point with band energies (16 atoms, 96 k-points, bands at 4 k-points): 23 s on 4 vCPUs (Intel Xeon).", "Our DFT code, r²SCAN DFPT Γ-point phonons, permittivity and Born charges with their ground state (16 atoms, 48 k-points, further k-points of its own for the field's response): 32 s on 16 vCPUs (AMD EPYC).", "pydefect, finite-size charge corrections, 81 runs: 2 to 14 s each on 4 vCPUs, summing to 4.8 min.", "Its runs, timed or not, include those on the perfect crystal, and any on an element, but not those behind its hull of competing phases."]}}